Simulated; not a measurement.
{"formula": "Hg3VSe2F6", "space_group": "C2/m", "property": "effective masses", "method": {"name": "r²SCAN+U+rVV10 without spin–orbit coupling or phonons, as the bare bands' conductivity masses, averaged over each edge's carriers at 300 K", "program": "The DFT code and BoltzTraP2 26.3.1"}, "notes": ["A carrier's mass is the harmonic mean over directions.", "The distance to the next band is the least at one k-point, among the states within 0.1 eV of the edge.", "A density-of-states mass is that of one band with both spins which would hold as many carriers.", "The moments are held in their order, which a real crystal may have lost at 300 K. Another order, even of nearly the same energy, can halve or double a heavy mass.", "These masses can depend strongly on the U, and with the same U two codes differed by a quarter in one of our tests. Real carriers in such a crystal may hop as small polarons, which are left out.", "Coordinates of k are in the reciprocal axes of the conventional cell.", "The remaining notes are on the crystal's structure and ground state.", "In our tests on five chlorides and bromides, the gap in r²SCAN with a U was up to 1.5 eV too narrow. We have tested no fluoride, whose gap may be several eV too narrow.", "r²SCAN+U+rVV10 can choose the wrong magnetic order, or give one to a crystal that really has none.", "A U can give moments to a compound with one d electron that really has none, as it does the metal SrVO₃, and VO₂, whose ions really pair.", "With a U, an order of the d orbitals can distort a crystal far more than it really does."], "caution": "Some of these results are doubtful; see the notes after them.", "values": {"electron_mass_mₑ": 9.4, "electron_masses_by_direction_mₑ": {"along b": 7.0, "at 24° from [101]": 8.2, "at 25° from [10−1]": 18}, "electron_density_of_states_mass_mₑ": 4.8, "effective_density_of_conduction_states_at_300_K_per_cm3": 2.7e+20, "conduction_bottom_at": "zone-boundary point k = (1, 0, −0.5)", "distance_to_the_next_conduction_band_of_its_spin_eV": 0.01, "distance_to_the_conduction_bottom_of_the_other_spin_eV": 0.67, "hole_mass_mₑ": 22, "hole_masses_by_direction_mₑ": {"at 22° from [10−1]": 14, "along b": 30, "at 27° from [101]": 33}, "hole_density_of_states_mass_mₑ": 14, "effective_density_of_valence_states_at_300_K_per_cm3": 1.4e+21, "valence_top_at": "zone-boundary point k = (1, 0, −0.5)", "distance_to_the_next_valence_band_of_its_spin_eV": 1.42, "distance_to_the_valence_top_of_the_other_spin_eV": 1.5}, "structure": {"cell": {"a": 12.341, "b": 7.207, "c": 4.651, "beta": 90.42}, "sites": [["Hg", "2a", 0, 0, 0], ["Hg", "4e", 0.25, 0.25, 0], ["V", "2d", 0, 0.5, 0.5], ["Se", "4i", 0.1666, 0, 0.6997], ["F", "4i", 0.3732, 0, 0.2751], ["F", "8j", 0.0604, 0.3146, 0.2806]], "relaxed_in": "r²SCAN+U+rVV10 (U = 1 eV on V)", "starting_structure": "a calculated one, made by putting other elements into a structure from the Materials Project or the Crystallography Open Database and relaxing it with the learned potential PET-OMat"}, "ground_state": {"method": "r²SCAN+U+rVV10", "program": "dft", "energy_above_hull_meV_per_atom": 0, "magnetic_order": "ferromagnetic", "kind_of_order_is_decided_in_this_method": false}, "notes_on_the_results": {"notes": ["The gap of these bands, 1.36 eV, is well under HSE06's, 3.20, but HSE06 can overstate the gaps of such compounds, so either may be the nearer.", "The remaining notes are on the crystal's structure and ground state.", "The crystal's relaxation moved far from the starting structure.", "The crystal's relaxation began in space group P-3m1 with 12 atoms in the primitive cell, and didn't keep that symmetry.", "The magnetic order is undecided, since the lowest states are too close to rank with confidence.", "The gap depends on the order: in r²SCAN+U+rVV10 and on the same k-points, another state, with opposed spins and no net moment, has a gap that is 0.07 eV wider."], "on_the_method": {"known_error": "We have no test on magnets or on bands as narrow as its electrons' and holes', whose masses depend strongly on the functional and the U, and whose real carriers often hop as small polarons."}}, "run_times": {"this_property": ["r²SCAN+U+rVV10 single point with band energies, 6 runs (12 atoms, 256 k-points, spin-polarised): from 12 s (bands at 14 k-points) to 62 s (bands at 320 k-points) on 16 vCPUs (AMD EPYC), summing to 3.3 min.", "BoltzTraP2, band interpolation and Boltzmann transport (12 atoms, 3 bands, 342 irreducible k-points): 4 s on 4 vCPUs (Intel Xeon).", "Together these used 54 vCPU-minutes."]}}